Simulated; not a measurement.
{"material": "amorphous Ti₄₀Nb₁₁Bi₈Te₄₁ oxide", "nominal_atomic_percent": {"Bi": 2.65, "Nb": 3.65, "O": 66.83, "Te": 13.6, "Ti": 13.27}, "how_its_cells_were_made": "The learned potential PET-MAD-S 1.6 cooled 6 melts of about 98 atoms (starting temperature 3000 to 3500 K) at 66 to 76 K/ps, with its pressure corrected to DFT's, to 45% of their starting temperature, and then to 300 K in a few ps. VASP, in r²SCAN+rVV10 without spin, then relaxed each glass's atoms and volume at 0 K. Springs kept the hot anions from pairing. So fast a quench leaves more disorder than a real glass has, and the composition may really crystallise or unmix.", "cell": "Number 1 of 6. One cell's values scatter about the glass's.", "atoms_in_the_cell": {"Bi": 2, "Nb": 4, "O": 67, "Te": 14, "Ti": 13}, "structure": {"method": "A learned potential's quench, last relaxed in r²SCAN+rVV10 by our DFT code.", "cubic_cell_side_angstrom": 11.276, "positions_angstrom": {"Bi": [[2.59, 4.47, 3.03], [10.98, 3.29, 9.87]], "Nb": [[5.32, 0.11, 3.95], [9.04, 8.82, 9.09], [0.06, 6.78, 8.82], [0.64, 1.22, 2.14]], "O": [[6.61, 7.94, 5.73], [9.8, 1.27, 2.44], [7.63, 2.81, 2.13], [7.25, 0.37, 3.37], [8.75, 1.58, 0.13], [2.08, 0.28, 1.21], [2.39, 5.39, 0.13], [0.92, 7.53, 5.0], [6.54, 0.54, 0.73], [11.17, 8.91, 3.25], [1.42, 7.54, 7.5], [3.1, 5.76, 8.36], [6.78, 8.45, 8.85], [9.77, 4.79, 5.72], [5.06, 1.87, 2.85], [4.91, 4.19, 10.11], [7.4, 5.92, 1.22], [4.87, 3.8, 7.34], [8.78, 9.49, 7.29], [6.25, 0.68, 5.6], [11.04, 6.16, 10.7], [9.14, 10.52, 4.82], [8.69, 1.17, 6.98], [1.83, 2.55, 2.67], [0.46, 5.04, 8.2], [8.82, 10.39, 10.03], [0.95, 4.62, 4.45], [4.37, 7.13, 10.01], [10.59, 1.13, 9.48], [5.75, 5.6, 5.26], [4.95, 9.68, 4.83], [10.04, 4.09, 2.86], [1.81, 7.61, 9.94], [11.23, 8.48, 0.35], [3.54, 4.02, 4.98], [10.98, 2.76, 6.96], [9.04, 3.15, 8.79], [5.89, 11.15, 9.57], [3.82, 9.43, 8.76], [9.3, 4.31, 0.16], [3.23, 7.04, 4.15], [8.56, 7.5, 10.56], [5.67, 7.42, 3.15], [1.84, 2.68, 8.69], [5.02, 10.36, 2.33], [2.2, 8.64, 1.28], [1.94, 1.6, 6.39], [6.66, 5.73, 8.69], [8.59, 9.95, 1.73], [8.61, 2.47, 4.91], [10.87, 8.84, 9.04], [0.65, 0.53, 3.94], [7.97, 5.9, 4.06], [3.65, 0.78, 4.54], [7.38, 3.87, 6.85], [2.4, 9.7, 3.89], [5.43, 4.46, 2.55], [9.69, 7.1, 1.85], [9.25, 7.7, 5.27], [4.03, 0.6, 7.72], [9.62, 6.89, 8.19], [11.1, 10.71, 1.21], [3.77, 7.7, 6.56], [1.87, 10.41, 6.56], [1.21, 6.5, 2.25], [11.22, 2.54, 0.81], [6.08, 8.92, 0.24]], "Te": [[5.3, 10.39, 8.01], [2.31, 6.59, 5.9], [5.88, 2.86, 1.52], [7.76, 6.45, 5.91], [10.05, 9.29, 5.86], [1.42, 3.49, 7.0], [2.13, 0.47, 7.92], [6.35, 7.32, 10.29], [5.35, 3.74, 5.46], [1.3, 10.01, 0.21], [10.5, 5.44, 4.11], [5.16, 10.55, 0.44], [6.4, 3.89, 8.6], [8.7, 1.1, 9.53]], "Ti": [[4.98, 7.92, 4.83], [3.07, 7.71, 8.57], [1.63, 8.19, 3.31], [9.1, 6.16, 0.47], [8.08, 0.8, 5.26], [2.1, 11.2, 4.85], [6.58, 5.95, 2.83], [10.12, 8.95, 1.8], [1.26, 6.86, 0.47], [3.61, 5.37, 10.02], [8.24, 0.41, 1.8], [9.12, 3.01, 6.65], [9.51, 3.02, 1.49]]}}, "density": {"method": "The volume that VASP's r²SCAN+rVV10 gave after the learned potential's quench.", "known_error": "It was 4% from the measured density (root mean square) in 45 oxide glasses and dense films.", "g_per_cm3": 4.95}, "thermal_conductivity": {"method": "Calculated by the harmonic theory of Allen and Feldman, in r²SCAN+rVV10 without spin, by our plane-wave PAW DFT code. That relaxed the cell's atoms again at its volume, to 0.003 eV/Å, and found its force constants by perturbation theory, at 500 eV and Γ. They were interpolated to 4×4×4 wavevectors, with the long-ranged forces of the Born charges. A mode's diffusivity sums its couplings to the others by the heat flux, and we gave that sum's delta function a Gaussian's standard deviation of 1.1 meV, which is four spacings of the lower half of the modes. The modes have Bose–Einstein statistics, and the structure is frozen at every temperature. Anharmonicity, the long free paths of sound waves, any electrons' heat and a film's interfaces are left out.", "known_error": "It usually reads low, and it failed its check on films. For about 55 bulk oxide glasses at room temperature, it gave a median 0.8 of the measured value, and 0.65 to 1.1 for eight in ten. About a quarter of those were measured as diffusivities, which we multiplied by our own heat capacities. For 19 oxide and nitride films the median was 0.8 too, but that range was 0.5 to 1.6, and it predicted the changes between one laboratory's films no better than assuming none. In–Zn and In–Ga–Zn oxides read 0.45 to 0.75, and no oxide of Hf or Zr could be checked. Other temperatures are nearly unchecked, and the cold values can be much lower still, as Si₃N₄'s was at 100 K.", "at_300_k_w_per_m_k": 0.643, "along_x_y_and_z_at_300_k_w_per_m_k": [0.623, 0.678, 0.627], "by_temperature_w_per_m_k": {"100 K": 0.327, "150 K": 0.447, "200 K": 0.533, "250 K": 0.596, "300 K": 0.643, "400 K": 0.702, "500 K": 0.737, "600 K": 0.758}}, "dielectric_response": {"method": "Perturbation theory in r²SCAN+rVV10 by our DFT code, on a shifted 2×2×2 mesh, with the ions' part from the harmonic modes at Γ. One soft mode can dominate that part in a cell.", "known_error": "These weren't themselves checked against measurements. In 356 oxide cells both constants were a median 2% above those of a method in VASP, whose static constant erred by about 25% against measured oxides. That one was 1.6 to 1.8 times too high for five of nine films with much La or Zr, and only 0.4 to 0.6 of the four highest measured constants, those of Nb₂O₅, SrTa₂O₆, LaLuO₃ and a bismuth borate.", "electronic_dielectric_constant": 4.8, "static_dielectric_constant": 30.2, "mean_born_charges_e": {"Bi": 4.56, "Nb": 6.43, "O": -2.41, "Te": 4.4, "Ti": 5.02}}, "run_times": ["r²SCAN+rVV10 relaxation, perturbation theory with a field and Allen–Feldman sums in our DFT code (100 atoms): 635 s on 16 vCPUs (AMD EPYC)."]}